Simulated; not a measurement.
{"formula": "Li2CaCeCl8", "space_group": "P-1", "property": "band gap", "method": {"name": "HSE06, without phonons or spin–orbit coupling, but for the values that name the coupling", "program": "dft", "known_error": "In our three tests on gaps that end in an empty f level, HSE06 without spin–orbit coupling lay 0 to 1.1 eV above the measured optical gap."}, "notes": ["Coordinates of k are in the reciprocal axes of the conventional cell."], "values": {"band_gap_eV": 2.75, "gap_type": "indirect, but nearly direct", "valence_top_at": "Γ", "conduction_bottom_at": "zone-boundary point k = (0.5, 0.5, 0.5)", "least_direct_gap_eV": 2.77, "least_direct_gap_at": "Γ", "band_gap_with_spin_orbit_eV": 2.66}, "structure": {"cell": {"a": 6.347, "b": 6.451, "c": 8.212, "alpha": 73.3, "beta": 89.94, "gamma": 78.28}, "sites": [["Li", "2i", 0.4524, 0.3594, 0.1728], ["Ca", "1a", 0, 0, 0], ["Ce", "1b", 0, 0, 0.5], ["Cl", "2i", 0.1163, 0.2315, 0.6859], ["Cl", "2i", 0.1049, 0.2533, 0.2001], ["Cl", "2i", 0.3818, 0.7499, 0.5485], ["Cl", "2i", 0.3941, 0.7417, 0.058]], "relaxed_in": "r²SCAN+rVV10", "starting_structure": "a calculated one from the Alexandria database"}, "ground_state": {"method": "r²SCAN+rVV10", "program": "dft", "energy_above_hull_meV_per_atom": 52, "band_gap_eV": 1.42, "magnetic_order": "none"}, "notes_on_the_results": {"notes": ["The gap with spin–orbit coupling is HSE06's, less the 0.09 eV that the coupling takes from the gap in r²SCAN on this structure."]}, "run_times": {"this_property": ["HSE06 single point with band energies (12 atoms, 60 k-points, bands at 6 k-points): 2.3 min on 32 vCPUs (Intel Xeon).", "r²SCAN single point (12 atoms, 40 k-points): 30 s on 4 vCPUs (Intel Xeon).", "r²SCAN single point (12 atoms, 140 k-points): 30 s on 16 vCPUs (Intel Xeon).", "r²SCAN single point with band energies, 2 runs (12 atoms, 40 k-points): 5 s (bands at 51 k-points) and 13 s (bands at 145 k-points) on 16 vCPUs.", "r²SCAN+SOC single point with band energies (12 atoms, 40 k-points, with a search for the band edges over many further k-points): 8 s on 16 vCPUs (AMD EPYC).", "Together these used 91 vCPU-minutes.", "Of these, the runs added for a study of the band edges with spin–orbit coupling (methods run: r²SCAN, r²SCAN+SOC) used 17 vCPU-minutes.", "A calculation may also rest on runs that weren't added for it."]}}